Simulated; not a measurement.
{"step": "a step that breaks As92–Ga100, Al181–O211 and F258–H259 and forms Al175–F258, which the search gave in place of Ga• + HF → Ga–F + H", "site": "a dangling bond on Ga, backed by two As and one O", "place": "0.8 Å into the GaAs from interface 1, the upper cation-terminated (001) face of GaAs under Al₂O₃", "stack": "Al₂O₃ on Ga-terminated GaAs(001)", "model": "The clean cell has 257 atoms and is 11.3 × 11.3 Å in the plane. It repeats 18 Å of GaAs and 13 Å of amorphous Al₂O₃, with no vacuum. The cell is a periodic stack of 18 Å of GaAs(001), at its own r²SCAN lattice in the plane, and 13 Å of amorphous Al₂O₃, of about 3.2 g/cm³. The channel's two faces have 31 Ga–O and 2 Ga–H bonds. The film has just enough oxygen to close every shell. The learned potentials NEP89 and PET-MAD melted the film and cooled it over about 140 ps, with restraints that kept the faces' chosen bonds, the layers and a small dipole, and kept it from crystallising. It was chosen from several such quenches for a clean gap and a weak field in the channel, in r²SCAN. r²SCAN made and undid 24 defects in it, to let it settle, and relaxed its atoms and its period. A real interface has many local structures, and this is only one model.", "method": "Plane-wave PAW DFT in our DFT code, with waves that fade out about a cutoff of 510 eV and end at 561, the one k-point (¼, ¼, ¼) and 0.01 eV of Gaussian smearing. A model of springs sketched routes for this step, with its possible partners and the sides from which they meet. A learned potential followed those, and proposed 3 routes. The meta-GGA r²SCAN took a single point at each one's top, and relaxed the ends of each, with all atoms free in a fixed lattice. It ran a climbing-image nudged elastic band of five inner images on 1 of them. That path dipped under an end, so it was run again from the dip. The screened hybrid HSE06 then relaxed that route's ends and band again. The values in the double range-separated hybrid HISS and the long-range corrected hybrid LC-ωPBE are single points on HSE06's structures. The values in r²SCAN+rVV10 and the GGA RPBE are single points on r²SCAN's structures. The periodic images of each stage's fitted dipole are removed by this study's own model of layered dielectrics. Every functional's start, top and end were solved with a search for lower electronic states. This is one step at one site of one model, and another mechanism can be lower. The energies have no vibrations, tunnelling or temperature.", "known_errors": "Against 10 measured activation energies of H₂'s reaction with dangling bonds and of the H's loss, with zero-point terms, HSE06 was 0.35 eV off on average (16% of their size). That missed our marks, but beat predicting no change between like cases. The others' mean misses were: HISS 0.36 eV (17%), r²SCAN 0.39 eV (18%). At the Si and Ge of a channel, its barriers counted from H₂ in the gas were on average 0.33 eV too low (21%), and its energies to free an H atom 0.48 eV too high (18%). Some of the measured barriers count from H₂ dissolved in the oxide, which could move that first error by 0.1 eV (6%) either way. Those are all in Si, SiGe, SiC or SiO₂, and no other material's, passivant's or step's energy was checked. In 162 cases drawn at random, a wider search from another seed found a top over 0.1 eV lower in r²SCAN for 11, by up to 1.05 eV (65% of its barrier). In 124 cases, VASP's r²SCAN barrier on the same structures differed by 0.01 eV on average (0.9%). A site alone was relaxed once from the clean stack's structure, with no search for lower forms. ", "notes": ["The path was begun for the named step, so a more direct one between these ends can be much lower.", "In HSE06 and r²SCAN the H that is given off ends bonded to Ga103, and not as a free atom.", "In HSE06 the program warned that an end may lie above its minimum, which would make the barrier from it too low.", "In r²SCAN the start lies under 0.03 eV below the top, and so is hardly a minimum.", "The two paths differ in whether As92–Ga100 and Al147–O211 change, so some of the functionals' spread may come from that.", "In r²SCAN, r²SCAN+rVV10 and RPBE the end has a hole in the stack's own bands, or on atoms further from the site. Its energy then may depend on this thin cell, so no barrier or reaction energy uses it."], "conventions": "The reaction energy is the end's less the start's. Each is this route's own local minimum, with the reactants or the products side by side, and their lowest form can lie well under it. Atoms keep their numbers in the clean stack, but for added ones and the site's own H, which follow those, and z runs across the layers. Each near atom is given in one periodic image, so a bond may cross the cell's edge. An IAO charge is an atom's charge in our DFT code's intrinsic atomic orbitals.", "bonds_in_HSE06": {"broken": ["As92–Ga100", "Al181–O211", "F258–H259"], "formed": ["Al175–F258"]}, "barrier_eV": {"HSE06": 0.05, "HISS": 0.05, "LC-ωPBE": 0.11, "r²SCAN": 0.0, "r²SCAN+rVV10": 0.0, "RPBE": 0.0}, "reverse_barrier_eV": {"HSE06": 1.0, "HISS": 1.15, "LC-ωPBE": 1.3}, "reaction_energy_eV": {"HSE06": -0.95, "HISS": -1.1, "LC-ωPBE": -1.18}, "eV over the neutral dangling bond alone and HF in the gas": {"start": {"HSE06": 0.15, "HISS": 0.07, "LC-ωPBE": 0.04, "r²SCAN": -0.14, "r²SCAN+rVV10": -0.3, "RPBE": 0.67}, "top": {"HSE06": 0.2, "HISS": 0.11, "LC-ωPBE": 0.15, "r²SCAN": -0.14, "r²SCAN+rVV10": -0.3, "RPBE": 0.67}, "end": {"HSE06": -0.8, "HISS": -1.03, "LC-ωPBE": -1.15}}, "eV over the neutral passivated site alone and a free H atom": {"start": {"HSE06": -0.04, "HISS": 0.04, "LC-ωPBE": 0.07, "RPBE": 0.04}, "top": {"HSE06": 0.01, "HISS": 0.09, "RPBE": 0.04}}, "agreement_of_the_functionals": {"spread_of_the_barrier": "0.11 eV, where HSE06's barrier is 0.05 eV", "all_give_the_reaction_energy_one_sign": true}, "paths": {"HSE06": {"distance_along_it_angstrom": [0.0, 0.6, 1.1, 1.64, 2.13, 2.66, 3.16], "uncorrected_energy_eV": [0.0, 0.07, -0.22, -0.58, -0.74, -0.88, -0.91], "lengths_angstrom": {"As92–Ga100": [2.66, 2.66, 2.79, 2.92, 3.09, 3.19, 3.25], "Ga103–F258": [2.97, 3.12, 3.44, 3.63, 3.81, 4.0, 3.97], "Al175–F258": [3.35, 3.32, 2.96, 2.71, 2.39, 1.94, 1.9], "Al181–O211": [2.15, 2.4, 2.5, 2.62, 2.72, 2.7, 2.59], "F258–H259": [1.08, 1.43, 1.96, 2.22, 2.49, 2.7, 2.66]}}, "r²SCAN": {"distance_along_it_angstrom": [0.0, 0.12, 0.53, 0.88, 1.3, 1.73, 2.1], "uncorrected_energy_eV": [0.0, 0.0, -0.27, -0.59, -0.81, -1.0], "lengths_angstrom": {"Ga103–F258": [2.97, 3.02, 3.28, 3.48, 3.68, 3.93, 4.02], "Al147–O211": [2.62, 2.62, 2.59, 2.54, 2.45, 2.41, 2.27], "Al175–F258": [3.33, 3.29, 2.99, 2.75, 2.45, 2.01, 1.92], "Al181–O211": [2.16, 2.19, 2.25, 2.32, 2.45, 2.52, 2.66], "F258–H259": [1.15, 1.29, 1.79, 2.05, 2.32, 2.57, 2.69]}}}, "hydrogen's_vibrations_in_r²SCAN": {"moving_atoms_with_all_others_held": ["H259"], "harmonic_modes_per_cm": {"start": [543, 752, 1048], "top": [473, 667, 878], "end": [550, 615, 1946]}, "note": "The top's unstable mode needs atoms that are held here, so it isn't among these, and the top's zero-point term keeps a mode too many.", "zero_point_energy_to_add_eV": {"barrier": {"H": -0.02, "D": -0.014}, "reverse_barrier": {"H": -0.068, "D": -0.048}, "reaction_energy": {"H": 0.048, "D": 0.034}}}, "rates": {"about": "Estimates as (kT/h) exp(−barrier/kT), with any zero-point term above, and with no entropy or tunnelling. They are for atoms that already lie as at that end, so the supply of a reactant isn't in them. A barrier under 0.15 eV has none, nor has a path with no top between its ends, or an end that is held or that lies over a dip. The isotope ratio is from the harmonic partition functions of the modes above. An error of 0.1 eV is a factor of 18 at 125 °C, and of 6 at 400 °C.", "reverse at 125 °C": {"log10_per_second": {"HSE06": 1.1, "HISS": -0.8, "LC-ωPBE": -2.7}, "spread_in_decades": 3.8, "rate_over_that_with_D_for_every_moving_H": 1.7}, "reverse at 400 °C": {"log10_per_second": {"HSE06": 6.2, "HISS": 5.0, "LC-ωPBE": 3.9}, "spread_in_decades": 2.3, "rate_over_that_with_D_for_every_moving_H": 1.3}}, "electrons_in_HSE06": {"gap of GaAs, eV": 1.25, "start": {"iao_charges": {"F258": -0.4, "H259": 0.3, "Ga103": 0.31}, "hirshfeld_spins": {"Ga103": 0.31, "H259": 0.15, "F258": 0.12, "As93": 0.11}, "localised orbitals over the valence edge of GaAs": [{"eV": -0.16, "spin": "up", "filling": 1.0, "largest_shares": {"H259": 0.21, "Ga103": 0.15, "As93": 0.12, "As92": 0.09}}, {"eV": 1.4, "spin": "down", "filling": 0.0, "largest_shares": {"H259": 0.22, "As93": 0.09, "As92": 0.07}}]}, "top": {"iao_charges": {"F258": -0.49, "H259": 0.14, "Ga103": 0.41}, "hirshfeld_spins": {"H259": 0.2, "Ga103": 0.2, "F258": 0.12}, "localised orbitals over the valence edge of GaAs": [{"eV": 0.39, "spin": "down", "filling": 0.0, "largest_shares": {"H259": 0.26, "As93": 0.16, "Ga103": 0.13, "F258": 0.08}}]}, "end": {"iao_charges": {"F258": -0.51, "H259": -0.13, "Ga103": 0.43}, "hirshfeld_spins": {"As92": 0.5}, "localised orbitals over the valence edge of GaAs": [{"eV": 0.32, "spin": "down", "filling": 0.0, "largest_shares": {"As92": 0.43}}]}}, "ends_in_HSE06": {"start": [{"atom": "F258", "bonds_angstrom": {"H259": 1.077, "Al181": 1.893}, "bond_angles_degrees": [108.5]}, {"atom": "H259", "bonds_angstrom": {"F258": 1.077, "Ga103": 1.893}, "bond_angles_degrees": [177.4]}, {"atom": "Ga103", "bonds_angstrom": {"O106": 1.889, "H259": 1.893, "As92": 2.384, "As93": 2.464}, "bond_angles_degrees": [81.4, 106.9, 115.5, 115.8, 117.0, 119.0]}], "end": [{"atom": "F258", "bonds_angstrom": {"Al175": 1.904, "Al181": 1.918}, "bond_angles_degrees": [98.0]}, {"atom": "H259", "bonds_angstrom": {"Ga103": 1.546}}, {"atom": "Ga103", "bonds_angstrom": {"H259": 1.546, "O106": 1.901, "As92": 2.417, "As93": 2.464}, "bond_angles_degrees": [100.7, 106.1, 107.5, 114.0, 114.0, 114.4]}]}, "near_atoms_in_HSE06_angstrom": {"start": {"H259": [-0.12, 0.07], "F258": [-0.37, 0.57], "Ga103": [0.39, 1.4, -0.83], "Al181": [-0.96, -0.71, 2.32], "As93": [1.71, -0.22, -2.15], "O211": [-0.39, 1.36, 2.34], "O242": [1.17, -0.94, 2.51], "O106": [1.4, 2.63], "O110": [-2.67, -0.77, 1.34], "O105": [1.75, -2.92], "As92": [-1.34, 2.64, -1.9], "Al137": [0.51, 2.95, 1.8], "Ga98": [-3.01, -1.92, -0.09], "Al200": [2.24, -2.25, 1.82], "As90": [-1.22, -3.02, -1.73], "O112": [-1.0, 3.75, 0.88], "O233": [-0.98, -2.47, 2.95], "Ga101": [0.51, -4.24, -0.49], "Ga104": [2.96, 3.46, -0.39], "Al175": [-0.09, -3.91, 2.39], "Ga100": [-2.68, 3.97, -0.03], "O113": [-0.5, -4.78, 0.96], "O155": [1.61, -3.93, 2.61], "Ga87": [0.27, 4.01, -3.18]}, "top, those over 0.1 Å from the start": {"H259": [0.0, 0.0, 0.0], "F258": [-0.46, -1.21, 0.61], "Al181": [-0.93, -0.84, 2.3], "O211": [-0.28, 1.47, 2.34]}, "end, those over 0.1 Å from the start": {"H259": [-0.39, 0.27, 0.33], "F258": [-0.49, -2.28, 1.08], "Ga103": [0.38, 1.19, -0.64], "Al181": [-0.98, -0.93, 2.35], "O211": [-0.27, 1.54, 2.57], "O242": [1.08, -0.87, 2.4], "O110": [-2.57, -0.82, 1.31], "O105": [1.88, -2.98, 0.12], "As92": [2.49, -2.1], "Ga98": [-2.89, -1.96, -0.12], "O233": [-2.44, 3.35], "Al175": [-0.22, -3.71, 2.3], "Ga100": [-2.77, 4.07, 0.16], "O155": [1.51, -3.85, 2.58], "Ga87": [0.4, 4.05, -3.26]}}, "run_times": ["r²SCAN relaxation in our DFT code (257 atoms): 99 s on 16 vCPUs (AMD EPYC).", "r²SCAN single point with a search for lower states in our DFT code, 2 runs (256 to 257 atoms): 109 to 244 s each on 32 vCPUs (AMD EPYC).", "sketches of the reaction's routes from a model of springs: 4 s on 2 vCPUs (AMD EPYC).", "searches for saddles and their ends with a learned potential, and not DFT (258 atoms): 38 s on one shared H100.", "r²SCAN single point in our DFT code, 3 runs (258 atoms): 203 to 318 s each on 16 vCPUs (AMD EPYC 9755, Intel Xeon 6975P-C).", "r²SCAN relaxation of a reaction's end in our DFT code, 7 runs (256 to 258 atoms): 259 to 849 s each on 16 vCPUs (AMD EPYC, Intel Xeon, Intel Xeon 6975P-C).", "r²SCAN elastic band in our DFT code (258 atoms): 3,817 s on 32 vCPUs (Intel Xeon).", "r²SCAN relaxation of a reaction's end in our DFT code, 3 runs (257 to 258 atoms): 16 to 21 s each on one H100.", "r²SCAN elastic band in our DFT code (258 atoms): 152 s on one H100.", "r²SCAN single point with a search for lower states in our DFT code, 4 runs (257 to 258 atoms): 18 to 23 s each on one H100.", "HSE06 relaxation in our DFT code (257 atoms): 25 s on one H200.", "HSE06 single point with a search for lower states in our DFT code (257 atoms): 46 s on one H200.", "HSE06 relaxation of a reaction's end in our DFT code, 4 runs (256 to 258 atoms): 21 to 50 s each on one H100.", "HSE06 elastic band in our DFT code (258 atoms): 525 s on one H100.", "HSE06 single point with a search for lower states in our DFT code, 5 runs (256 to 258 atoms): 51 to 64 s each on one H100.", "HISS single point with a search for lower states in our DFT code, 5 runs (256 to 258 atoms): 67 to 97 s each on one H100.", "HISS single point with a search for lower states in our DFT code (257 atoms): 120 s on one H200.", "RPBE single point with a search for lower states in our DFT code, 4 runs (257 to 258 atoms): 14 to 27 s each on one H100.", "RPBE single point with a search for lower states in our DFT code, 2 runs (256 to 257 atoms): 240 to 323 s each on 32 vCPUs (Intel Xeon).", "r²SCAN+rVV10 single point with a search for lower states in our DFT code, 4 runs (257 to 258 atoms): 14 to 25 s each on one H100.", "r²SCAN+rVV10 single point with a search for lower states in our DFT code, 2 runs (256 to 257 atoms): 240 to 293 s each on 32 vCPUs (Intel Xeon).", "LC-ωPBE single point with a search for lower states in our DFT code, 5 runs (256 to 258 atoms): 104 to 153 s each on one H100.", "LC-ωPBE single point with a search for lower states in our DFT code (257 atoms): 92 s on one H200.", "r²SCAN displacements of hydrogen in our DFT code, 3 runs (258 atoms): 568 to 824 s each on 16 vCPUs (AMD EPYC, Intel Xeon)."]}